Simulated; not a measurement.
{"material": "amorphous SiO₂/largely crystalline HfO₂ with an oxide layer of 50% Ce and 50% Cs, at 3.6×10¹⁴ cations/cm²", "family": "thinner and thicker dipole layers between amorphous silica and largely crystalline hafnia", "design": {"dopant": "Ce", "codopant": "Cs", "share": 50, "cations": 4}, "added_cations_1e14_per_cm2": {"Ce": 1.81, "Cs": 1.81}, "method": "Learned potentials made this structure. NEP89 quenched the two films, and PET-MAD relaxed them, and then, with every mass set to 25 u, melted the middle of the stack at 5000 K, held it at 3200 K for 4.5 ps, cooled it to 1400 K in 9 ps and then to 100 K, and relaxed it. r²SCAN at 500 eV (PAW, Γ point, dipole correction) then relaxed it for up to 12 steps, towards 0.12 eV/Å. Atoms tagged 0 stayed where the potentials put them, and those tagged 2 moved as one body. The undoped stacks' and crystalline oxides' values were calculated beforehand in the DFT code, with the same PAW files. A threshold shift is the vacuum step of a blank, which is the same stack with a layer of HfO₂, less this stack's. The blank's layer has as many cations as this one. What HSE06 adds to the blank is taken from a blank with eight. No cell was tested for whether bonds still join the silica to the hafnia.", "check_against_measurements": "At this dose the method failed its check. With La, Al and Y, mean shifts from the blank were 0.165 V off, where predicting no shift gives 0.166, though the three came out in the measured order. From the stack with no layer, which wasn't the check's zero, they were 0.05 V off. The measured values were interpolated or scaled from other doses, and the other elements and quantities are unchecked at this one. No measured shift was compared for Ce. No measured shift was compared for Cs.", "limits": "There is no silicon channel, gate metal or fixed charge, and the layer was put at the interface by hand. The potentials have no explicit long-range electrostatics. PET-MAD's energies favour large dipoles more than r²SCAN's do, so it probably exaggerates differences between layers. The slab's free faces can set its gap. The melt's height is fixed by an assumed volume for each oxide, which the added thickness mostly repeats.", "note": "This is one small glass. Its step scatters from glass to glass by 0.6 to 1.2 V, depending on the layer, so only the mean of many is a prediction. A state's shares are as the DFT code divides it among the atoms, and another division would give other shares.", "zero_of_the_shifts": "The blank only adds HfO₂ to HfO₂, which should shift nothing, yet its vacuum step lies 0.21 ± 0.05 V from that of the stack with no layer, for an unknown cause. So the zero of these shifts is unsure by about that much, and those from the blank were mostly more negative than the measured ones.", "threshold_shift_of_all_cells_V": {"mean": -0.886, "standard_error": 0.075, "cells": 119, "mean_from_the_stack_with_no_layer": -0.658}, "r2SCAN": {"vacuum_step_hafnia_less_silica_eV": -0.969, "slab_gap_eV": 2.119, "highest_filled_state_shares": {"O": 0.91, "Si": 0.0, "Hf": 0.03, "Cs": 0.0, "Ce": 0.06}, "lowest_empty_state_shares": {"O": 0.05, "Si": 0.0, "Hf": 0.0, "Cs": 0.0, "Ce": 0.95}, "threshold_shift_V": -0.259, "largest_force_left_eV_per_angstrom": 0.109, "dopants": {"Ce": {"effective_coordination_number": 4.73, "oxygen_bond_angstrom": 2.209, "share_of_its_oxygens_on_Si": 0.62, "share_of_its_oxygens_on_Hf": 0.38}, "Cs": {"effective_coordination_number": 7.39, "oxygen_bond_angstrom": 3.126, "share_of_its_oxygens_on_Si": 0.65, "share_of_its_oxygens_on_Hf": 0.47}}, "Si_O_Si_bridges": 44, "oxygens_on_one_Si": 8, "O_O_bonds": 0}, "structure_from_the_learned_potentials": {"cell_angstrom": [10.5, 10.5, 28.0], "elements": "O Si Si O O O Si O O O O Si O Si Si O Si Si O O O Si Si O O O O O O O O O Si O O O Si Si O O O Si O O O O Si O Si O Si O O O O Si O O Si Si O O Si Si O O Si O Si O O O Hf O O Hf O O Hf O O O Hf Hf Hf O O Hf O O Hf O O Hf O O O Hf O O O O O O Hf Hf O O O O O O O O O O O Hf Hf O O O O O O Hf Hf O O Hf O O Hf Hf Hf O O O O Hf O Hf Hf Hf Cs Cs O Ce Ce O O O O", "tags": "110111100111101011111011101101111001010000000011000001100111110010010000122122112221122122111222111111122111211212221221112122122211222221111221111111111", "positions_angstrom": [[1.645, 2.758, 9.792], [1.623, 8.056, 9.503], [0.545, 3.571, 8.951], [4.081, 3.07, 14.448], [10.118, 4.336, 10.058], [7.771, 2.078, 11.906], [4.492, 2.654, 12.959], [4.433, 6.752, 5.364], [5.133, 9.379, 5.86], [4.872, 1.091, 12.795], [4.841, 5.467, 9.59], [10.124, 4.62, 11.644], [9.712, 1.756, 13.741], [8.955, 9.348, 7.0], [4.874, 10.04, 12.292], [5.259, 4.156, 5.42], [7.192, 9.08, 14.164], [9.614, 7.226, 10.644], [0.694, 9.815, 13.045], [5.75, 1.883, 10.15], [8.978, 4.128, 12.661], [8.358, 6.497, 8.254], [0.906, 10.384, 11.547], [5.743, 3.512, 12.341], [3.385, 3.161, 11.875], [4.256, 7.725, 7.801], [8.443, 6.481, 9.86], [10.048, 6.259, 11.886], [6.817, 6.023, 8.178], [1.83, 1.189, 11.815], [8.683, 8.694, 13.648], [9.18, 8.768, 10.69], [5.906, 0.364, 9.605], [9.848, 2.943, 7.976], [9.446, 10.3, 8.214], [2.341, 8.771, 17.714], [4.066, 5.213, 5.798], [1.929, 2.734, 11.404], [5.896, 3.523, 7.83], [5.955, 1.586, 5.905], [10.474, 4.151, 5.687], [6.244, 3.152, 6.284], [1.408, 8.662, 8.037], [2.59, 8.597, 5.797], [10.284, 9.016, 6.075], [8.441, 7.936, 7.574], [6.6, 2.877, 11.111], [10.133, 0.523, 10.686], [6.064, 0.06, 6.518], [7.864, 3.404, 6.098], [1.165, 8.214, 6.504], [2.559, 4.74, 5.35], [1.379, 4.453, 7.853], [7.479, 0.011, 9.801], [0.976, 3.854, 12.138], [1.242, 4.994, 6.302], [0.971, 6.608, 6.333], [2.777, 6.918, 9.622], [8.473, 2.675, 13.282], [9.051, 10.169, 9.823], [5.028, 9.966, 10.647], [7.009, 4.097, 10.116], [9.262, 3.897, 6.762], [3.867, 6.323, 8.591], [1.629, 9.24, 10.6], [5.434, 0.229, 8.018], [4.122, 8.143, 6.203], [0.339, 7.106, 9.634], [6.134, 4.733, 8.891], [9.126, 5.378, 7.404], [7.634, 10.082, 6.361], [3.843, 5.244, 7.397], [4.007, 2.553, 16.403], [5.492, 7.741, 20.833], [5.491, 10.464, 20.64], [0.2, 2.551, 17.22], [8.992, 7.74, 20.832], [7.244, 5.255, 22.594], [0.452, 7.714, 17.441], [9.242, 3.915, 16.685], [8.994, 10.464, 20.64], [0.241, 2.814, 22.644], [8.992, 3.962, 22.221], [9.044, 5.156, 18.441], [7.359, 2.763, 16.534], [3.741, 5.255, 22.595], [8.99, 2.49, 20.832], [3.765, 7.396, 17.192], [3.741, 8.063, 22.646], [7.242, 2.813, 22.65], [8.95, 0.13, 18.556], [0.237, 1.337, 18.989], [5.619, 3.828, 16.544], [8.993, 9.211, 22.223], [0.242, 8.063, 22.646], [0.243, 0.006, 22.597], [5.48, 6.284, 16.984], [2.149, 4.81, 18.507], [3.563, 0.658, 15.721], [5.777, 1.393, 16.945], [7.227, 6.389, 18.951], [7.251, 1.148, 19.096], [0.008, 9.296, 18.562], [0.241, 5.256, 22.595], [1.993, 3.961, 22.221], [7.044, 7.612, 17.187], [7.375, 3.88, 18.391], [8.951, 1.322, 16.907], [7.242, 0.004, 22.597], [3.699, 0.833, 18.819], [3.438, 7.841, 15.29], [8.994, 5.215, 20.637], [0.288, 3.936, 18.71], [1.993, 10.464, 20.64], [5.493, 5.215, 20.638], [5.493, 2.49, 20.834], [6.727, 7.956, 15.242], [5.493, 3.962, 22.221], [7.242, 6.626, 21.121], [3.886, 3.719, 18.42], [1.099, 0.738, 16.656], [0.213, 6.425, 19.037], [1.993, 2.489, 20.832], [7.532, 10.481, 14.916], [3.742, 2.814, 22.647], [3.742, 1.375, 21.123], [5.575, 4.866, 18.434], [7.243, 8.063, 22.648], [1.991, 5.215, 20.638], [1.992, 9.211, 22.222], [9.018, 6.805, 17.09], [5.172, 8.757, 17.748], [0.241, 6.625, 21.12], [5.493, 9.211, 22.223], [0.241, 1.375, 21.122], [1.992, 7.741, 20.83], [3.742, 0.005, 22.598], [2.03, 3.341, 16.797], [7.536, 2.978, 14.563], [1.827, 0.039, 18.41], [1.949, 6.227, 17.069], [7.241, 1.375, 21.123], [3.742, 6.626, 21.12], [5.609, 0.087, 18.426], [4.988, 6.251, 13.295], [0.163, 5.755, 14.658], [7.569, 9.356, 17.984], [9.697, 10.295, 14.705], [2.554, 9.662, 14.786], [3.743, 6.267, 18.988], [3.55, 9.343, 12.852], [0.421, 8.642, 15.646], [6.14, 9.23, 12.934]]}, "structure_after_r2SCAN": {"cell_angstrom": [10.5, 10.5, 28.0], "elements": "O Si Si O O O Si O O O O Si O Si Si O Si Si O O O Si Si O O O O O O O O O Si O O O Si Si O O O Si O O O O Si O Si O Si O O O O Si O O Si Si O O Si Si O O Si O Si O O O Hf O O Hf O O Hf O O O Hf Hf Hf O O Hf O O Hf O O Hf O O O Hf O O O O O O Hf Hf O O O O O O O O O O O Hf Hf O O O O O O Hf Hf O O Hf O O Hf Hf Hf O O O O Hf O Hf Hf Hf Cs Cs O Ce Ce O O O O", "tags": "110111100111101011111011101101111001010000000011000001100111110010010000122122112221122122111222111111122111211212221221112122122211222221111221111111111", "positions_angstrom": [[1.627, 2.713, 9.76], [1.625, 8.06, 9.499], [0.545, 3.571, 8.951], [3.958, 2.931, 14.345], [10.117, 4.343, 10.04], [7.811, 2.044, 11.808], [4.481, 2.582, 12.88], [4.433, 6.752, 5.364], [5.133, 9.379, 5.86], [4.867, 1.022, 12.721], [4.84, 5.467, 9.589], [10.128, 4.609, 11.623], [9.733, 1.677, 13.677], [8.955, 9.348, 7.0], [4.799, 9.988, 12.19], [5.259, 4.156, 5.42], [7.12, 8.936, 13.971], [9.615, 7.218, 10.656], [0.654, 9.743, 12.964], [5.759, 1.877, 10.114], [9.011, 4.068, 12.639], [8.358, 6.497, 8.254], [0.895, 10.385, 11.51], [5.753, 3.449, 12.326], [3.42, 3.118, 11.757], [4.256, 7.725, 7.801], [8.447, 6.484, 9.859], [10.043, 6.239, 11.89], [6.817, 6.023, 8.178], [1.804, 1.187, 11.832], [8.603, 8.582, 13.427], [9.197, 8.765, 10.659], [5.896, 0.355, 9.587], [9.848, 2.943, 7.976], [9.446, 10.3, 8.214], [2.315, 8.61, 17.435], [4.066, 5.213, 5.798], [1.937, 2.711, 11.362], [5.896, 3.523, 7.83], [5.955, 1.586, 5.905], [10.474, 4.151, 5.687], [6.244, 3.152, 6.284], [1.408, 8.662, 8.037], [2.59, 8.597, 5.797], [10.284, 9.016, 6.075], [8.441, 7.936, 7.574], [6.614, 2.856, 11.078], [10.117, 0.532, 10.67], [6.064, 0.06, 6.518], [7.864, 3.404, 6.098], [1.165, 8.214, 6.504], [2.559, 4.74, 5.35], [1.379, 4.453, 7.853], [7.458, -0.032, 9.794], [1.016, 3.865, 12.078], [1.242, 4.994, 6.302], [0.971, 6.608, 6.333], [2.791, 6.929, 9.632], [8.502, 2.596, 13.205], [9.039, 10.164, 9.813], [4.953, 9.956, 10.552], [7.012, 4.103, 10.113], [9.262, 3.897, 6.762], [3.867, 6.323, 8.591], [1.637, 9.28, 10.547], [5.434, 0.229, 8.018], [4.122, 8.143, 6.203], [0.358, 7.097, 9.659], [6.134, 4.733, 8.891], [9.126, 5.378, 7.404], [7.634, 10.082, 6.361], [3.843, 5.244, 7.397], [3.953, 2.366, 16.291], [5.449, 7.541, 20.603], [5.447, 10.264, 20.41], [0.136, 2.374, 17.009], [8.948, 7.54, 20.602], [7.2, 5.054, 22.364], [0.403, 7.531, 17.221], [9.195, 3.745, 16.49], [8.951, 10.264, 20.41], [0.198, 2.614, 22.414], [8.948, 3.761, 21.991], [8.998, 4.977, 18.219], [7.306, 2.58, 16.392], [3.697, 5.055, 22.364], [8.946, 2.29, 20.602], [3.733, 7.2, 16.953], [3.697, 7.863, 22.416], [7.198, 2.613, 22.42], [8.908, -0.072, 18.34], [0.198, 1.145, 18.755], [5.569, 3.632, 16.39], [8.95, 9.01, 21.993], [0.199, 7.862, 22.416], [0.199, -0.195, 22.367], [5.439, 6.091, 16.747], [2.087, 4.621, 18.311], [3.498, 0.459, 15.694], [5.737, 1.203, 16.745], [7.18, 6.213, 18.717], [7.209, 0.939, 18.863], [-0.015, 9.111, 18.334], [0.197, 5.055, 22.364], [1.949, 3.76, 21.991], [7.003, 7.417, 16.947], [7.333, 3.702, 18.216], [8.9, 1.138, 16.703], [7.198, -0.197, 22.367], [3.662, 0.653, 18.605], [3.373, 7.624, 15.058], [8.95, 5.014, 20.407], [0.226, 3.739, 18.511], [1.949, 10.263, 20.41], [5.449, 5.015, 20.408], [5.449, 2.29, 20.604], [6.675, 7.781, 15.013], [5.449, 3.761, 21.991], [7.198, 6.426, 20.891], [3.828, 3.526, 18.239], [1.01, 0.537, 16.41], [0.182, 6.226, 18.81], [1.949, 2.289, 20.602], [7.442, 10.329, 14.746], [3.698, 2.614, 22.417], [3.698, 1.174, 20.892], [5.522, 4.694, 18.226], [7.199, 7.862, 22.418], [1.947, 5.014, 20.408], [1.949, 9.01, 21.992], [8.991, 6.621, 16.864], [5.15, 8.544, 17.537], [0.197, 6.425, 20.89], [5.449, 9.011, 21.993], [0.197, 1.174, 20.891], [1.948, 7.541, 20.6], [3.698, -0.196, 22.368], [1.962, 3.167, 16.616], [7.496, 2.82, 14.434], [1.794, -0.142, 18.165], [1.917, 6.051, 16.887], [7.197, 1.175, 20.893], [3.698, 6.426, 20.89], [5.565, -0.117, 18.196], [4.803, 6.269, 12.804], [0.504, 5.425, 14.548], [7.559, 9.179, 17.674], [9.594, 10.148, 14.569], [2.471, 9.49, 14.678], [3.708, 6.074, 18.759], [3.463, 9.304, 12.723], [0.382, 8.441, 15.432], [6.054, 9.123, 12.763]]}, "run_times": ["melt and quench of 2 cells with the learned potential PET-MAD, 64 runs (153 atoms): 3,071 to 5,132 s each on 4 vCPUs (AMD EPYC, Intel Xeon).", "r²SCAN relaxation, 125 runs (153 atoms): 310 to 4,930 s each on 16 vCPUs (AMD EPYC, Intel Xeon).", "HSE06 single point, 4 runs (153 atoms): 398 to 984 s each on 16 vCPUs (AMD EPYC, Intel Xeon).", "r²SCAN relaxation, with no result as it passed its time limit: 21,604 s on 16 vCPUs (AMD EPYC)."]}